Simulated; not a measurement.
{"formula": "ZrTi4In", "space_group": "Cmmm", "property": "orbital make-up of the electronic states", "method": {"name": "r²SCAN, with Löwdin's projections of the states", "program": "our DFT code", "known_error": "In our tests on 61 crystals, our DFT code and VASP agreed within 0.05 eV on a centre and 1 point on a share nine times in ten, but another choice of orbitals often changes a share by 10 to 60% of itself, and typically moves a centre by 0.1 eV, or by 0.3 for an early metal's d and 0.7 for a metal's p."}, "notes": ["Our DFT code projects the states on free atoms' orbitals, made orthogonal by Löwdin's method, and our own script averages over energy, so counts and shares are approximate.", "A shell's centre is the mean energy of the middle 80% of its filled states, over all its element's atoms, and its marks are the means around their 10% and 90% points. Its count includes its share of the bonds, so a formally empty shell has one too.", "Energies are from the Fermi level, and states are counted down to −17 eV. A shell may have gaps between its marks, so its centre is a mean and needn't be a level. Weight in a distant band can pull a mark far out, and the centre too.", "Densities of states are of both spins, and are converged to about 5%, except beside narrow peaks and in dips. Those at the Fermi level are averaged over about 0.1 eV, so beside a steep edge they take in its tail.", "The rest of the states lies in shells that aren't named, such as most elements' outer s, or in no orbital, as between the atoms. Most metals' empty p shells aren't projected on, so their neighbours' counts and shares take in part of that weight.", "These states are calculated without spin–orbit coupling, which would split In 5p.", "The remaining notes are on the crystal's structure and ground state.", "r²SCAN can give a metal moments that are too large, or that the real one lacks, and can choose the wrong order."], "structure": {"cell": {"a": 4.355, "b": 12.298, "c": 4.246}, "sites": [["Zr", "2a", 0, 0, 0], ["Ti", "4i", 0, 0.3221, 0], ["Ti", "4j", 0, 0.1723, 0.5], ["In", "2c", 0.5, 0, 0.5]], "relaxed_in": "r²SCAN", "starting_structure": "a calculated one from the Alexandria database"}, "values": {"filled_shells": {"Zr 4d": {"electrons_per_atom": 3.3, "centre_eV": -1.43, "lower_mark_eV": -3.9, "upper_mark_eV": -0.2}, "Ti 3d": {"electrons_per_atom": 2.9, "centre_eV": -1.19, "lower_mark_eV": -2.6, "upper_mark_eV": -0.3}, "In 5s": {"electrons_per_atom": 1.2, "centre_eV": -6.26, "lower_mark_eV": -7.3, "upper_mark_eV": -3.5}, "In 5p": {"electrons_per_atom": 2.7, "centre_eV": -2.38, "lower_mark_eV": -4.2, "upper_mark_eV": -0.8}}, "states_at_the_fermi_level_per_eV_per_atom": 0.92, "mean_states_per_eV_per_atom_in_ranges_from_the_fermi_level": {"−1.5 to 0 eV": 1.29, "−0.3 to 0 eV": 1.09, "0 to 0.3 eV": 1.01, "0 to 1.5 eV": 1.3}, "shares_at_the_fermi_level_percent": {"Ti 3d": 64, "Zr 4d": 24, "In 5p": 3, "the rest": 9}, "states_at_the_fermi_level_per_eV_per_atom_of_its_element": {"Zr 4d": 1.35, "Ti 3d": 0.88, "In 5s": 0.007, "In 5p": 0.15}}, "ground_state": {"method": "r²SCAN", "program": "our DFT code", "energy_above_hull_meV_per_atom": 35, "magnetic_order": "antiferromagnetic"}, "notes_on_the_results": {"notes": ["Within 1.5 eV of the Fermi level the density of states, per eV and atom and averaged over about 0.1 eV, is highest (1.82) at +1.25 eV. Within 1.5 eV of the Fermi level it is lowest (0.83) at −0.50 eV."]}, "run_times": {"this_property": ["Our DFT code, r²SCAN single point with density of states (6 atoms, 9×9×9 k-mesh, 16×16×16 k-mesh for the density of states, spin-polarised): 1.7 min on 16 vCPUs (AMD EPYC)."]}}